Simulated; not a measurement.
{"material": "amorphous SiO₂/largely crystalline HfO₂ with an oxide layer of 75% Sn and 25% Nd", "family": "dipole layers between amorphous silica and largely crystalline hafnia", "design": {"dopant": "Sn", "codopant": "Nd", "share": 25}, "added_cations_1e14_per_cm2": {"Nd": 1.81, "Sn": 5.44}, "method": "Learned potentials made this structure. NEP89 quenched the two films, and PET-MAD relaxed them, and then, with every mass set to 25 u, melted the middle of the stack at 5000 K, held it at 3200 K for 4.5 ps, cooled it to 1400 K in 9 ps and then to 100 K, and relaxed it. r²SCAN in our DFT code at 500 eV (PAW, Γ point, dipole correction) then relaxed it for up to 12 steps, towards 0.12 eV/Å. Atoms tagged 0 stayed where the potentials put them, and those tagged 2 moved as one body. The undoped stacks' and crystalline oxides' values were calculated beforehand in our DFT code, with the same PAW files. A threshold shift is the vacuum step of a blank, which is the same stack with a layer of HfO₂, less this stack's. The learned potential is poor for open 4f shells, so it melted La in place of Nd, and only the DFT relaxation tells the two apart. There Nd is trivalent, with its 4f electrons held in the core, so their levels are left out of the gap.", "check_against_measurements": "This method missed its check: for six elements, differences between mean shifts were 0.32 V off, where 0.25 was allowed and predicting no change gives 0.44. That supports a large change's direction, and not its size. The other quantities are unchecked. No measured shift was compared for Nd. No measured shift was compared for Sn.", "limits": "There is no silicon channel, gate metal or fixed charge, and the layer was put at the interface by hand. The potentials have no explicit long-range electrostatics. PET-MAD's energies favour large dipoles more than r²SCAN's do, so it probably exaggerates differences between layers. The slab's free faces can set its gap. The melt's height is fixed by an assumed volume for each oxide, which the added thickness mostly repeats.", "note": "This is one small glass. Its step scatters from glass to glass by 0.6 to 1.2 V, depending on the layer, so only the mean of many is a prediction. A state's shares are as our DFT code divides it among the atoms, and another division would give other shares.", "caution": "Some of these results are doubtful; see the notes after them.", "zero_of_the_shifts": "The blank only adds HfO₂ to HfO₂, which should shift nothing, yet its vacuum step lies 0.26 ± 0.05 V from that of the stack with no layer, for an unknown cause. So the zero of these shifts is unsure by about that much, and those from the blank were mostly more negative than the measured ones. This layer's mean shift is negative from the blank and positive from the stack with no layer, so the calculation doesn't show which way it moves a threshold.", "threshold_shift_of_all_cells_V": {"mean": -0.174, "standard_error": 0.07, "cells": 122, "mean_from_the_stack_with_no_layer": 0.072}, "r2SCAN": {"vacuum_step_hafnia_less_silica_eV": -2.17, "slab_gap_eV": 3.063, "highest_filled_state_shares": {"Si": 0.01, "O": 0.94, "Hf": 0.01, "Nd": 0.03, "Sn": 0.02}, "lowest_empty_state_shares": {"Si": 0.02, "O": 0.59, "Hf": 0.04, "Nd": 0.01, "Sn": 0.34}, "threshold_shift_V": 0.148, "largest_force_left_eV_per_angstrom": 0.302, "dopants": {"Nd": {"effective_coordination_number": 5.18, "oxygen_bond_angstrom": 2.373, "share_of_its_oxygens_on_Si": 0.3, "share_of_its_oxygens_on_Hf": 0.4}, "Sn": {"effective_coordination_number": 4.97, "oxygen_bond_angstrom": 2.031, "share_of_its_oxygens_on_Si": 0.3, "share_of_its_oxygens_on_Hf": 0.43}}, "Si_O_Si_bridges": 44, "oxygens_on_one_Si": 8, "O_O_bonds": 0}, "structure_from_the_learned_potentials": {"cell_angstrom": [10.5, 10.5, 29.0], "elements": "Si O Si O Si O Si Si O O O Si O Si O O O Si O O O O Si O Si O O O O Si O O O O O O Si Si Si Si Si O O O O O Si O O O O O O O O O Si O O O Si Si O O O Si O Si O O Si Si O O Hf Hf O O Hf O Hf O O O O Hf Hf O Hf O Hf O O Hf O O O O O Hf O Hf O O O O Hf O O O O Hf O O Hf O O Hf Hf O O Hf O Hf Hf O Hf O O O Hf O O O Hf O O O O O O Hf Hf O O Nd O Sn O O O Sn Sn O O O Nd O O Sn O O Sn Sn O O O", "tags": "01010000111111011111110110011001001011101000011110000010000101001101001012122112212112211222111221112121111122121111221112221212122122122212122211111111111111111111111", "positions_angstrom": [[3.743, 9.258, 7.12], [5.216, 4.057, 10.556], [0.996, 9.025, 6.279], [3.712, 1.91, 10.841], [5.669, 6.847, 7.286], [3.729, 0.395, 7.334], [1.188, 6.043, 5.959], [9.689, 3.949, 5.728], [6.191, 6.394, 18.373], [4.536, 4.194, 15.278], [9.328, 2.09, 13.096], [8.733, 0.961, 9.084], [1.162, 7.616, 10.027], [1.737, 4.474, 10.639], [6.398, 7.084, 8.711], [6.846, 5.411, 15.456], [7.192, 2.801, 11.688], [6.0, 4.379, 14.525], [0.329, 4.673, 9.822], [8.762, 9.894, 9.43], [6.077, 4.827, 12.953], [1.754, 3.343, 11.834], [3.985, 4.706, 6.081], [7.921, 0.098, 11.823], [1.317, 9.978, 11.562], [5.349, 4.508, 5.155], [6.988, 3.467, 6.989], [9.141, 1.844, 10.37], [1.726, 0.801, 12.369], [10.188, 5.199, 8.394], [9.614, 4.097, 7.355], [9.506, 6.751, 14.581], [8.946, 6.193, 8.678], [3.477, 3.138, 6.319], [2.269, 5.825, 11.401], [4.702, 2.614, 8.401], [6.514, 4.27, 11.486], [0.158, 7.796, 14.178], [4.149, 3.118, 9.823], [4.295, 1.884, 7.016], [8.42, 1.722, 11.838], [2.595, 9.152, 5.971], [4.532, 5.652, 7.331], [8.241, 4.316, 5.022], [0.747, 9.041, 7.889], [2.818, 4.002, 9.53], [1.592, 7.28, 11.576], [8.119, 7.893, 10.749], [0.505, 7.09, 12.747], [8.18, 1.117, 5.984], [0.695, 7.567, 5.612], [9.844, 1.242, 7.994], [0.072, 10.287, 5.79], [0.232, 5.026, 5.142], [1.706, 10.202, 10.0], [2.716, 5.594, 5.556], [6.854, 4.629, 5.837], [5.634, 1.477, 6.204], [7.288, 1.22, 8.395], [3.7, 2.162, 13.467], [9.772, 1.103, 6.342], [8.732, 9.412, 10.968], [5.046, 8.304, 6.784], [3.22, 8.6, 8.513], [7.382, 5.398, 10.675], [7.705, 6.664, 9.686], [6.85, 6.189, 6.347], [1.731, 8.842, 9.122], [0.929, 5.877, 7.57], [10.278, 2.436, 5.544], [2.739, 2.058, 12.143], [7.044, 1.832, 6.899], [7.318, 8.078, 15.901], [2.836, 2.911, 21.965], [5.092, 1.298, 18.468], [1.587, 6.402, 23.551], [5.69, 4.657, 23.975], [9.203, 8.031, 20.329], [2.593, 9.874, 19.813], [0.44, 4.653, 23.978], [1.588, 2.905, 23.551], [3.948, 1.246, 20.264], [8.085, 2.904, 21.965], [7.749, 0.691, 15.479], [1.451, 8.155, 20.05], [9.499, 8.153, 22.447], [6.837, 2.905, 23.552], [9.638, 4.655, 16.529], [2.483, 2.882, 19.836], [0.443, 8.153, 23.971], [4.25, 8.157, 22.447], [5.364, 9.906, 22.162], [3.938, 4.637, 20.337], [5.154, 4.643, 18.724], [1.415, 1.064, 20.004], [0.442, 1.155, 23.974], [8.084, 6.408, 21.965], [6.579, 1.156, 19.963], [0.958, 6.364, 18.257], [5.186, 8.246, 18.461], [2.883, 4.658, 23.923], [7.676, 6.438, 19.88], [0.113, 6.401, 22.162], [4.01, 10.019, 18.419], [3.961, 8.062, 20.143], [1.238, 9.764, 18.068], [7.676, 9.974, 19.961], [6.652, 8.248, 20.029], [0.115, 2.905, 22.161], [2.834, 9.904, 21.964], [9.103, 9.904, 18.582], [9.5, 4.653, 22.448], [1.393, 4.616, 20.038], [3.795, 2.955, 18.29], [10.376, 1.187, 18.645], [9.156, 1.178, 20.353], [8.134, 1.158, 23.923], [1.586, 9.903, 23.548], [10.412, 8.078, 18.682], [9.855, 8.451, 16.696], [10.337, 9.404, 14.258], [9.5, 1.156, 22.447], [5.692, 1.155, 23.977], [6.836, 6.406, 23.55], [7.732, 2.921, 19.846], [2.884, 8.155, 23.922], [2.478, 6.328, 19.802], [2.884, 1.157, 23.916], [6.624, 4.667, 20.179], [8.131, 4.656, 23.92], [4.25, 4.656, 22.448], [9.16, 4.702, 20.175], [8.135, 8.156, 23.923], [8.084, 9.907, 21.966], [10.354, 4.547, 18.48], [5.363, 2.906, 22.163], [2.834, 6.406, 21.965], [5.692, 8.158, 23.974], [1.044, 2.869, 18.25], [0.111, 9.904, 22.161], [1.504, 7.873, 15.217], [4.252, 1.155, 22.446], [6.838, 9.906, 23.552], [5.363, 6.407, 22.16], [2.266, 8.706, 12.046], [10.104, 2.606, 15.129], [6.692, 2.895, 14.53], [5.519, 8.142, 14.928], [4.437, 6.779, 14.158], [10.248, 9.515, 11.578], [5.449, 9.888, 14.018], [8.488, 6.29, 16.161], [0.931, 9.816, 15.948], [4.478, 8.054, 16.607], [1.785, 1.057, 15.469], [8.847, 6.553, 18.197], [2.964, 6.075, 15.783], [4.674, 1.421, 16.262], [6.326, 3.005, 18.275], [8.286, 9.757, 16.65], [6.557, 9.917, 17.975], [3.629, 6.005, 18.167], [5.989, 1.098, 14.771], [3.187, 2.535, 15.39], [9.993, 0.699, 16.624], [1.764, 3.875, 15.428], [9.069, 2.774, 18.377]]}, "structure_after_r2SCAN": {"cell_angstrom": [10.5, 10.5, 29.0], "elements": "Si O Si O Si O Si Si O O O Si O Si O O O Si O O O O Si O Si O O O O Si O O O O O O Si Si Si Si Si O O O O O Si O O O O O O O O O Si O O O Si Si O O O Si O Si O O Si Si O O Hf Hf O O Hf O Hf O O O O Hf Hf O Hf O Hf O O Hf O O O O O Hf O Hf O O O O Hf O O O O Hf O O Hf O O Hf Hf O O Hf O Hf Hf O Hf O O O Hf O O O Hf O O O O O O Hf Hf O O Nd O Sn O O O Sn Sn O O O Nd O O Sn O O Sn Sn O O O", "tags": "01010000111111011111110110011001001011101000011110000010000101001101001012122112212112211222111221112121111122121111221112221212122122122212122211111111111111111111111", "positions_angstrom": [[3.743, 9.258, 7.12], [5.019, 4.076, 10.546], [0.996, 9.025, 6.279], [3.641, 1.827, 10.842], [5.669, 6.847, 7.286], [3.729, 0.395, 7.334], [1.188, 6.043, 5.959], [9.689, 3.949, 5.728], [5.304, 5.831, 17.909], [4.048, 3.835, 15.316], [9.019, 1.938, 13.038], [8.721, 0.896, 9.05], [1.159, 7.516, 9.937], [1.638, 4.36, 10.614], [6.398, 7.084, 8.711], [6.381, 4.761, 15.518], [7.002, 2.725, 11.515], [5.517, 3.928, 14.449], [0.241, 4.612, 9.819], [8.698, 9.812, 9.331], [5.832, 4.619, 12.967], [1.65, 3.224, 11.803], [3.985, 4.706, 6.081], [7.674, 0.011, 11.656], [1.142, 9.839, 11.543], [5.349, 4.508, 5.155], [6.988, 3.467, 6.989], [9.086, 1.736, 10.371], [1.515, 0.687, 12.312], [10.188, 5.199, 8.394], [9.614, 4.097, 7.355], [8.896, 6.211, 14.039], [8.946, 6.193, 8.678], [3.477, 3.138, 6.319], [2.156, 5.702, 11.384], [4.702, 2.614, 8.401], [6.342, 4.211, 11.457], [-0.495, 7.354, 13.811], [4.049, 3.05, 9.804], [4.295, 1.884, 7.016], [8.187, 1.621, 11.734], [2.595, 9.152, 5.971], [4.532, 5.652, 7.331], [8.241, 4.316, 5.022], [0.747, 9.041, 7.889], [2.679, 3.857, 9.485], [1.396, 7.12, 11.498], [8.017, 7.824, 10.738], [0.078, 6.828, 12.386], [8.18, 1.117, 5.984], [0.695, 7.567, 5.612], [9.844, 1.242, 7.994], [0.072, 10.287, 5.79], [0.232, 5.026, 5.142], [1.7, 10.079, 10.047], [2.716, 5.594, 5.556], [6.854, 4.629, 5.837], [5.634, 1.477, 6.204], [7.288, 1.22, 8.395], [3.424, 1.837, 13.485], [9.772, 1.103, 6.342], [8.573, 9.352, 10.872], [5.046, 8.304, 6.784], [3.22, 8.6, 8.513], [7.248, 5.349, 10.682], [7.661, 6.593, 9.68], [6.85, 6.189, 6.347], [1.73, 8.777, 9.101], [0.929, 5.877, 7.57], [10.278, 2.436, 5.544], [2.565, 1.9, 12.07], [7.044, 1.832, 6.899], [6.529, 7.567, 15.286], [1.838, 2.335, 21.507], [4.267, 0.593, 18.032], [0.59, 5.827, 23.093], [4.693, 4.082, 23.517], [8.207, 7.533, 19.883], [1.642, 9.312, 19.376], [-0.557, 4.078, 23.52], [0.59, 2.329, 23.093], [3.003, 0.705, 19.774], [7.088, 2.329, 21.508], [6.881, 0.055, 14.916], [0.485, 7.626, 19.684], [8.502, 7.577, 21.989], [5.84, 2.33, 23.094], [9.116, 4.282, 16.137], [1.576, 2.316, 19.324], [-0.555, 7.578, 23.514], [3.252, 7.581, 21.989], [4.367, 9.331, 21.704], [3.008, 4.029, 19.78], [4.274, 4.086, 18.153], [0.472, 0.517, 19.532], [-0.555, 0.58, 23.516], [7.087, 5.832, 21.507], [5.665, 0.538, 19.561], [0.078, 5.849, 17.917], [4.216, 7.607, 18.011], [1.886, 4.083, 23.466], [6.719, 5.854, 19.427], [-0.884, 5.826, 21.704], [3.06, 9.395, 17.987], [2.987, 7.486, 19.735], [0.317, 9.159, 17.646], [6.755, 9.345, 19.478], [5.665, 7.66, 19.578], [-0.882, 2.33, 21.703], [1.836, 9.329, 21.506], [8.179, 9.36, 18.07], [8.502, 4.078, 21.99], [0.477, 4.038, 19.6], [2.828, 2.353, 17.651], [9.422, 0.658, 18.213], [8.206, 0.601, 19.888], [7.137, 0.583, 23.465], [0.589, 9.328, 23.091], [9.485, 7.524, 18.296], [8.897, 7.746, 16.3], [9.56, 8.922, 13.997], [8.503, 0.58, 21.99], [4.694, 0.58, 23.519], [5.838, 5.83, 23.092], [6.78, 2.343, 19.396], [1.887, 7.58, 23.464], [1.567, 5.798, 19.363], [1.886, 0.581, 23.459], [5.668, 4.092, 19.673], [7.134, 4.081, 23.462], [3.252, 4.081, 21.99], [8.194, 4.123, 19.802], [7.138, 7.58, 23.466], [7.086, 9.331, 21.508], [9.446, 4.052, 18.142], [4.366, 2.33, 21.705], [1.837, 5.83, 21.507], [4.695, 7.582, 23.516], [0.112, 2.328, 17.768], [-0.886, 9.329, 21.704], [0.776, 7.447, 14.946], [3.254, 0.58, 21.988], [5.84, 9.33, 23.094], [4.366, 5.832, 21.702], [1.952, 8.526, 12.15], [9.693, 2.288, 15.058], [6.03, 2.408, 14.238], [4.727, 7.75, 14.377], [3.691, 6.307, 13.687], [10.075, 9.471, 11.494], [4.576, 9.473, 13.462], [7.937, 5.918, 15.718], [0.224, 9.401, 15.584], [3.715, 7.578, 16.077], [1.168, 0.644, 15.336], [8.004, 5.904, 17.85], [2.295, 5.654, 15.322], [4.068, 0.78, 15.932], [5.372, 2.376, 17.883], [7.452, 9.208, 16.115], [5.635, 9.328, 17.554], [2.781, 5.632, 17.716], [5.162, 0.674, 14.236], [2.639, 2.117, 15.453], [9.184, 0.161, 16.182], [1.279, 3.465, 15.093], [8.146, 2.273, 17.927]]}, "notes_on_the_results": {"known_limit": "Where our DFT code holds a lanthanide's 4f shell in the core, it uses pslibrary's PAW files with an added f projector. That projector was set by agreement with VASP, so a repeat in VASP isn't wholly independent. "}, "run_times": ["melt and quench of 2 cells with the learned potential PET-MAD, 64 runs (167 atoms): 2,183 to 5,127 s each on 4 vCPUs (AMD EPYC, Intel Xeon).", "r²SCAN relaxation in our DFT code, 128 runs (167 atoms): 126 to 1,354 s each on 16 vCPUs (AMD EPYC, Intel Xeon).", "HSE06 single point in our DFT code, 3 runs (167 atoms): 932 to 1,155 s each on 16 vCPUs (Intel Xeon)."]}